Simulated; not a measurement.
{"formula": "NaCaCeBr6", "space_group": "P-31c", "property": "effective masses", "method": {"name": "r²SCAN+U without spin–orbit coupling or phonons, as the bare bands' conductivity masses, averaged over each edge's carriers at 300 K", "program": "The DFT code and BoltzTraP2 26.3.1"}, "notes": ["A carrier's mass is the harmonic mean over directions.", "The distance to the next band is the least at one k-point, among the states within 0.1 eV of the edge.", "A density-of-states mass is that of one band with both spins which would hold as many carriers.", "The moments are held in their order, which a real crystal may have lost at 300 K. Another order, even of nearly the same energy, can halve or double a heavy mass.", "Values are capped at 50 mₑ. A heavier mass is only rough, and the interpolation's noise can make it far too light.", "These masses can depend strongly on the U, and with the same U two codes differed by a quarter in one of our tests. Real carriers in such a crystal may hop as small polarons, which are left out.", "The remaining notes are on the crystal's structure and ground state.", "In our tests on UO₂, CeO₂ and CeF₃, the gap in r²SCAN+U was about 1 to 3 eV too narrow (against the measured gaps in Chen and Kaltsoyannis, J. Phys. Chem. C 126, 11426, 2022; Lukens et al., Chemical Science, 2023; and Itoh et al., Journal of Luminescence, 2009).", "r²SCAN+U can choose the wrong magnetic order, or give one to a crystal that really has none."], "caution": "Some of these results are doubtful; see the notes after them.", "values": {"electron_mass_mₑ": "over 50", "electron_masses_by_direction_mₑ": {"in the ab plane": "over 50", "along c": "over 50"}, "electron_density_of_states_mass_mₑ": 35, "effective_density_of_conduction_states_at_300_K_per_cm3": 5.3e+21, "conduction_bottom_at": "M", "distance_to_the_next_conduction_band_of_its_spin_eV": 0.0, "distance_to_the_conduction_bottom_of_the_other_spin_eV": 0.83, "hole_mass_mₑ": "over 50", "hole_masses_by_direction_mₑ": {"in the ab plane": "over 50", "along c": "over 50"}, "hole_density_of_states_mass_mₑ": 25, "effective_density_of_valence_states_at_300_K_per_cm3": 3.1e+21, "valence_top_at": "M", "distance_to_the_next_valence_band_of_its_spin_eV": 0.0, "distance_to_the_valence_top_of_the_other_spin_eV": 1.23}, "structure": {"cell": {"a": 7.397, "c": 13.057}, "sites": [["Na", "2b", 0, 0, 0], ["Ca", "2c", "1/3", "2/3", 0.25], ["Ce", "2d", "2/3", "1/3", 0.25], ["Br", "12i", 0.003, 0.3474, 0.1261]], "relaxed_in": "r²SCAN+U (U = 1 eV on Ce)", "starting_structure": "a calculated one from the Alexandria database"}, "ground_state": {"method": "r²SCAN+U", "program": "dft", "energy_above_hull_meV_per_atom": 19, "magnetic_order": "ferromagnetic", "kind_of_order_is_decided_in_this_method": false}, "notes_on_the_results": {"notes": ["Electrons, whose edge lies at M: 490 mₑ in the ab plane and 680 along c, with a harmonic mean of 540. Their density-of-states mass, that of one band with both spins which would hold as many carriers as all their valleys do, is 35.5 mₑ. At the edge's own wavevector, the next band of its spin lies 0.01 eV higher. Among the states within 0.1 eV of the edge, that vertical distance falls to zero. The other spin's edge lies about 0.83 eV higher.", "Holes, whose edge lies at M: 44000 mₑ in the ab plane and 62000 along c, with a harmonic mean of 49000. Their density-of-states mass, that of one band with both spins which would hold as many carriers as all their valleys do, is 24.9 mₑ. Two bands of one spin meet at the edge, to within 5 meV. The other spin's edge lies about 1.23 eV lower.", "The gap of these bands, 2.14 eV, is well under HSE06's, 4.82, so their edges may be other states than the real ones, or have other shapes.", "The conduction band may be cerium's 4f, which r²SCAN misplaces.", "A check of the slopes at some points suggests that the interpolation makes the electrons about 12% too heavy.", "The remaining notes are on the crystal's structure and ground state.", "The magnetic order is undecided, since the lowest states are too close to rank with confidence. The spins lie 7.4 Å or more apart and hardly couple, so they would be paramagnetic at all but the lowest temperatures."], "on_the_method": {"known_error": "We have no test on magnets or on bands as narrow as its electrons' and holes', whose masses depend strongly on the functional and the U, and whose real carriers often hop as small polarons."}}, "run_times": {"this_property": ["r²SCAN+U single point with band energies, 5 runs (18 atoms, 75 k-points, spin-polarised): from 38 s (bands at 28 k-points) to 3.1 min (bands at 320 k-points) on 16 vCPUs (Intel Xeon), summing to 7.4 min.", "BoltzTraP2, band interpolation and Boltzmann transport (18 atoms, 8 bands, 24 irreducible k-points): 4 s on 4 vCPUs (AMD EPYC).", "Together these used 2.0 vCPU-hours."]}}